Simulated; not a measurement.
{"step": "O–H → H on another O, sought towards the channel's middle, in a cell of charge +1", "site": "one of the stack's own O atoms", "place": "2.3 Å into the amorphous Al₂O₃ from interface 2, ZnO(11-20) over amorphous Al₂O₃", "stack": "amorphous Al₂O₃ on ZnO(11-20)", "series": ["a proton's hop in amorphous Al₂O₃, towards the channel's middle, in a stack of amorphous Al₂O₃ on ZnO(11-20), by its depth at interface 2, ZnO(11-20) over amorphous Al₂O₃"], "model": "The clean cell has 253 atoms and is 11.2 × 10.4 Å in the plane. It repeats 13 Å of ZnO and 12 Å of amorphous Al₂O₃, with no vacuum. The periodic stack has 13 Å of ZnO(11-20), at its own lattice, and 12 Å of amorphous Al₂O₃, with two abrupt interfaces and no hydrogen. The glass was melted and quenched between the crystal's faces, with springs to keep the crystal whole, on the learned potential NEP89, and then annealed on the learned potential PET-MAD, while a restraint kept the layers from polarising along the normal. This one was chosen from 8 that r²SCAN relaxed, by their energies, gaps, built-in fields and odd coordinations. r²SCAN aged it by keeping whichever of 210 local disturbances lowered it without ordering the glass further, and relaxed its atoms and its period. One that lowered it by 0.3 eV, at rough settings, wasn't kept. It is one model of many possible local structures. The disorder of so small a cell leaves a built-in field of about 0.7 V/nm in the film, in HSE06, which shifts its levels with depth.", "method": "Plane-wave PAW DFT in our DFT code, with waves that fade out about a cutoff of 510 eV and end at 561, the one k-point (¼, ¼, ¼) and 0.01 eV of Gaussian smearing. A model of springs sketched routes for this step, with its possible partners and the sides from which they meet. A learned potential followed those, and proposed 3 routes. The meta-GGA r²SCAN took a single point at each one's top, and relaxed the ends of the lowest 2, with all atoms free in a fixed lattice. It ran a climbing-image nudged elastic band of five inner images on 2 of them, and the one with about the lowest top is given, with a preference for the named bonds and for low ends. The screened hybrid HSE06 then relaxed that route's ends and band again. The values in the double range-separated hybrid HISS are single points on HSE06's structures. A charge's periodic images are removed by this study's own solution of Komsa and Pasquarello's model for layered dielectrics. A band edge is the bulk's in the same functional, lined up by the potential in its layer. Every functional's start, top and end were solved with a search for lower electronic states. This is one step at one site of one model, and another mechanism can be lower. The energies have no vibrations, tunnelling or temperature.", "known_errors": "Against 10 measured activation energies of H₂'s reaction with dangling bonds and of the H's loss, with zero-point terms, HSE06 was 0.35 eV off on average (16% of their size). That missed our marks, but beat predicting no change between like cases. The others' mean misses were: HISS 0.36 eV (17%), r²SCAN 0.39 eV (18%). At the Si and Ge of a channel, its barriers counted from H₂ in the gas were on average 0.33 eV too low (21%), and its energies to free an H atom 0.48 eV too high (18%). Some of the measured barriers count from H₂ dissolved in the oxide, which could move that first error by 0.1 eV (6%) either way. Those are all in Si, SiGe, SiC or SiO₂, and no other material's, passivant's or step's energy was checked. In 162 cases drawn at random, a wider search from another seed found a top over 0.1 eV lower in r²SCAN for 11, by up to 1.05 eV (65% of its barrier). In 124 cases, VASP's r²SCAN barrier on the same structures differed by 0.01 eV on average (0.9%).", "notes": ["In HSE06 and r²SCAN the program warned that an end may lie above its minimum, which would make the barrier from it too low."], "conventions": "The reaction energy is the end's less the start's. Each is this route's own local minimum, with the reactants or the products side by side, and their lowest form can lie well under it. Atoms keep their numbers in the clean stack, but for added ones and the site's own H, which follow those, and z runs across the layers. Each near atom is given in one periodic image, so a bond may cross the cell's edge. An IAO charge is an atom's charge in our DFT code's intrinsic atomic orbitals. This thin cell's gap is wider than the bulk's, so it can hold a carrier on atoms that it would leave in a thick layer.", "bonds_in_HSE06": {"broken": ["O125–H254", "Al161–O182", "Al166–O197"], "formed": ["O125–Al166", "O182–H254"]}, "barrier_eV": {"HSE06": 0.52, "HISS": 0.46, "r²SCAN": 0.48}, "reverse_barrier_eV": {"HSE06": 0.62, "HISS": 0.56, "r²SCAN": 0.68}, "reaction_energy_eV": {"HSE06": -0.09, "HISS": -0.1, "r²SCAN": -0.2}, "agreement_of_the_functionals": {"spread_of_the_barrier": "0.06 eV, or 12% of HSE06's barrier", "all_give_the_reaction_energy_one_sign": true}, "paths": {"HSE06": {"distance_along_it_angstrom": [0.0, 0.72, 1.31, 2.0, 2.8, 3.48, 4.16], "uncorrected_energy_eV": [0.0, 0.03, -0.03, 0.27, 0.52, 0.19, -0.1], "lengths_angstrom": {"O125–Al166": [3.36, 3.39, 3.46, 3.2, 2.63, 2.08, 1.89], "O125–H254": [0.98, 1.03, 1.39, 1.39, 1.62, 1.94, 2.29], "Al161–O182": [1.99, 1.98, 2.06, 2.13, 2.27, 2.41, 2.69], "Al166–O197": [1.96, 1.96, 1.92, 2.43, 3.14, 3.5, 3.65], "O182–H254": [1.7, 1.42, 1.04, 1.04, 0.98, 0.96, 0.97]}}, "r²SCAN": {"distance_along_it_angstrom": [0.0, 0.79, 1.3, 1.96, 2.73, 3.45, 4.16], "uncorrected_energy_eV": [0.0, 0.04, -0.02, 0.24, 0.47, 0.11, -0.21], "lengths_angstrom": {"O125–Al166": [3.34, 3.38, 3.45, 3.2, 2.67, 2.08, 1.89], "O125–H254": [0.98, 1.07, 1.39, 1.43, 1.63, 1.97, 2.32], "Al161–O182": [1.99, 1.99, 2.05, 2.11, 2.25, 2.4, 2.71], "Al166–O197": [1.97, 1.96, 1.94, 2.38, 3.09, 3.49, 3.65], "O182–H254": [1.73, 1.37, 1.05, 1.04, 0.99, 0.97, 0.98]}}}, "hydrogen's_vibrations_in_r²SCAN": {"moving_atoms_with_all_others_held": ["H254"], "harmonic_modes_per_cm": {"start": [675, 1039, 3384], "top": [738, 1129, 3132], "end": [817, 1053, 3458]}, "note": "The top's unstable mode needs atoms that are held here, so it isn't among these, and the top's zero-point term keeps a mode too many.", "zero_point_energy_to_add_eV": {"barrier": {"H": -0.006, "D": -0.004}, "reverse_barrier": {"H": -0.02, "D": -0.014}, "reaction_energy": {"H": 0.014, "D": 0.01}}}, "rates": {"about": "Estimates as (kT/h) exp(−barrier/kT), with any zero-point term above, and with no entropy or tunnelling. They are for atoms that already lie as at that end, so the supply of a reactant isn't in them. A barrier under 0.15 eV has none, nor has a path with no top between its ends, or an end that is held or that lies over a dip. The isotope ratio is from the harmonic partition functions of the modes above. An error of 0.1 eV is a factor of 18 at 125 °C, and of 6 at 400 °C.", "forward at 125 °C": {"log10_per_second": {"HSE06": 6.4, "HISS": 7.2, "r²SCAN": 6.9}, "spread_in_decades": 0.8, "rate_over_that_with_D_for_every_moving_H": 1.1}, "forward at 400 °C": {"log10_per_second": {"HSE06": 9.3, "HISS": 9.7, "r²SCAN": 9.6}, "spread_in_decades": 0.4, "rate_over_that_with_D_for_every_moving_H": 1.1}, "reverse at 125 °C": {"log10_per_second": {"HSE06": 5.3, "HISS": 6.1, "r²SCAN": 4.6}, "spread_in_decades": 1.5, "rate_over_that_with_D_for_every_moving_H": 1.2}, "reverse at 400 °C": {"log10_per_second": {"HSE06": 8.7, "HISS": 9.1, "r²SCAN": 8.2}, "spread_in_decades": 0.9, "rate_over_that_with_D_for_every_moving_H": 1.1}}, "electrons_in_HSE06": {"gap of ZnO, eV": 2.52, "start": {"iao_charges": {"H254": 0.4, "O125": -0.8, "O182": -0.99}}, "top": {"iao_charges": {"H254": 0.38, "O125": -0.93, "O182": -0.9}}, "end": {"iao_charges": {"H254": 0.38, "O125": -0.9, "O182": -0.87}}}, "ends_in_HSE06": {"start": [{"atom": "H254", "bonds_angstrom": {"O125": 0.976}}, {"atom": "O125", "bonds_angstrom": {"H254": 0.976, "Al137": 1.758, "Al149": 1.828}, "bond_angles_degrees": [92.0, 107.3, 149.4]}, {"atom": "O182", "bonds_angstrom": {"Al166": 1.919, "Zn4": 1.975, "Al161": 1.991, "Al149": 2.049}, "bond_angles_degrees": [90.0, 92.8, 101.9, 101.9, 119.6, 136.7]}], "end": [{"atom": "H254", "bonds_angstrom": {"O182": 0.97}}, {"atom": "O125", "bonds_angstrom": {"Al137": 1.792, "Al166": 1.89, "Al149": 1.905}, "bond_angles_degrees": [102.3, 119.1, 122.1]}, {"atom": "O182", "bonds_angstrom": {"H254": 0.97, "Al149": 1.968, "Zn4": 1.98, "Al166": 2.118}, "bond_angles_degrees": [91.8, 92.6, 93.3, 102.5, 115.9, 147.4]}]}, "near_atoms_in_HSE06_angstrom": {"start": {"H254": [-0.2, -0.35, -0.83], "O182": [0.23, 1.1, -0.07], "O125": [-1.12, -0.6, -1.05], "Al166": [1.63, 1.29, -1.37], "Al149": [-1.8, 0.81, -0.11], "Zn4": [1.24, 0.73, 1.58], "O190": [2.25, -0.37, -0.88], "Al137": [-1.13, -2.32, -1.42], "O189": [-2.38, 0.06, 1.42], "O124": [-1.76, 2.65, 0.02], "O213": [0.57, 2.82, -1.75], "Al161": [0.04, 3.08, 0.0], "O216": [1.18, -2.45, 1.5], "O107": [0.35, 0.07, 3.15], "O202": [0.53, -2.8, -1.76], "O228": [1.13, 2.85, 1.44], "Al147": [2.32, -2.2, -1.15], "O192": [-1.78, -3.11, -0.01], "Zn8": [-2.5, -1.97, 1.47], "Zn12": [-1.51, 0.68, 3.18], "Zn16": [0.3, -1.94, 3.11], "O204": [-3.36, 1.14, -1.02], "O205": [-2.13, -2.52, -2.8], "O197": [3.25, 2.01, -0.53]}, "top, those over 0.1 Å from the start": {"H254": [0.0, 0.0, 0.0], "O182": [0.41, 0.88, 0.16], "O125": [-1.08, -0.39, -1.15], "Al166": [1.19, 0.89, -1.54], "Al149": [-2.02, 0.75, -0.2], "Zn4": [1.44, 0.86, 1.81], "O190": [2.33, -0.34, -0.93], "Al137": [-1.06, -2.11, -1.44], "O124": [-1.72, 2.56, -0.03], "O213": [0.42, 2.56, -1.72], "O192": [-1.72, -3.01, -0.05], "O204": [-3.51, 1.2, -1.07], "O197": [3.78, 2.07, -0.22]}, "end, those over 0.1 Å from the start": {"H254": [0.21, -0.37, 0.51], "O182": [0.1, 0.59, 0.41], "O125": [-0.85, -0.25, -1.53], "Al166": [0.84, 0.59, -1.58], "Al149": [-1.77, 0.75, -0.2], "Zn4": [1.43, 0.95, 1.83], "Al137": [-1.02, -2.04, -1.55], "O124": [-1.66, 2.61, 0.0], "O213": [0.35, 2.42, -1.66], "Al161": [0.05, 3.24, -0.06], "O107": [0.39, 0.13, 3.24], "O228": [1.16, 2.88, 1.3], "O192": [-1.7, -2.9, -0.12], "O205": [-2.12, -2.4, -2.83], "O197": [3.86, 2.1, -0.17]}}, "other_routes_in_r²SCAN": ["Its top lies 0.43 eV under the given one's, and in it O125–H254 doesn't change as named."], "run_times": ["r²SCAN relaxation in our DFT code (253 atoms): 73 s on 16 vCPUs (AMD EPYC).", "r²SCAN single point with a search for lower states in our DFT code, 4 runs (253 to 254 atoms): 106 to 906 s each on 16 vCPUs (AMD EPYC, Intel Xeon).", "sketches of the reaction's routes from a model of springs: 4 s on 2 vCPUs (AMD EPYC).", "searches for saddles and their ends with a learned potential, and not DFT (254 atoms): 23 s on one shared H100.", "r²SCAN single point in our DFT code, 3 runs (254 atoms): 34 to 70 s each on 16 vCPUs (AMD EPYC 9755, AMD EPYC 9R45, Intel Xeon 6975P-C).", "r²SCAN relaxation of a reaction's end in our DFT code, 4 runs (254 atoms): 96 to 208 s each on 16 vCPUs (AMD EPYC, Intel Xeon, Intel Xeon 6975P-C).", "r²SCAN elastic band in our DFT code, 2 runs (254 atoms): 566 to 700 s each on 16 vCPUs (AMD EPYC, Intel Xeon).", "HSE06 relaxation in our DFT code (253 atoms): 286 s on 16 vCPUs (AMD EPYC).", "HSE06 single point with a search for lower states in our DFT code (253 atoms): 45 s on one H200.", "HSE06 relaxation of a reaction's end in our DFT code, 2 runs (254 atoms): 499 to 545 s each on 16 vCPUs (AMD EPYC, Intel Xeon).", "HSE06 elastic band in our DFT code (254 atoms): 2,091 s on 32 vCPUs (AMD EPYC).", "HSE06 single point with a search for lower states in our DFT code, 3 runs (254 atoms): 35 s each on one H100.", "HISS single point with a search for lower states in our DFT code, 3 runs (254 atoms): 49 to 50 s each on one H100.", "HISS single point with a search for lower states in our DFT code (253 atoms): 56 s on one H200.", "r²SCAN displacements of hydrogen in our DFT code, 3 runs (254 atoms): 150 to 248 s each on 16 vCPUs (AMD EPYC, Intel Xeon)."]}